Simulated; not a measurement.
{"formula": "LiMnTiF6", "space_group": "P321", "property": "Bader charges", "method": {"name": "r²SCAN+U (U = 1.7 eV on Mn and 1.4 eV on Ti), with Bader's analysis of the density", "program": "our DFT code", "known_error": "In our tests on over 100 crystals, our DFT code's and VASP's mean charges of an element differed by 0.01 e in the median, and by about 0.3 e at most, in perchlorates, where our DFT code's match a calculation with all the electrons."}, "notes": ["A Bader charge is not an oxidation state: in a salt it's usually smaller, and in an alloy it also counts how the atoms share the space.", "Our own script averages the atoms' charges, and gives any maximum of the density on a bond between two like atoms of a non-metal or metalloid to those atoms.", "The remaining notes are on the crystal's structure and ground state.", "In our tests on five chlorides and bromides, the gap in r²SCAN with a U was up to 1.5 eV too narrow. We have tested no fluoride, whose gap may be several eV too narrow.", "r²SCAN+U can choose the wrong magnetic order, or give one to a crystal that really has none."], "caution": "The crystal's structure or ground state is in some doubt; see the notes after the results.", "values": {"mean_charges_e": {"Li": 0.92, "Mn": 1.68, "Ti": 2.22, "F": -0.8}, "mean_basin_volumes_Å3": {"Li": 2.9, "Mn": 10.1, "Ti": 8.1, "F": 13.8}}, "structure": {"cell": {"a": 8.721, "c": 4.733}, "sites": [["Li", "1a", 0, 0, 0], ["Li", "2d", "1/3", "2/3", 0.4964], ["Mn", "3e", 0.641, 0, 0], ["Ti", "3f", 0.3099, 0, 0.5], ["F", "6g", 0.1114, 0.5298, 0.7314], ["F", "6g", 0.1114, 0.2223, 0.7654], ["F", "6g", 0.2256, 0.4404, 0.2782]], "relaxed_in": "r²SCAN+U (U = 1.7 eV on Mn and 1.4 eV on Ti)", "starting_structure": "a calculated one from the Materials Project"}, "ground_state": {"method": "r²SCAN+U", "program": "our DFT code", "energy_above_hull_meV_per_atom": 0, "magnetic_order": "ferrimagnetic", "kind_of_order_is_decided_in_this_method": false}, "notes_on_the_results": {"notes": ["The remaining notes are on the crystal's structure and ground state.", "The magnetic order is undecided, since the lowest states are too close to rank with confidence."]}, "run_times": {"this_property": ["Our DFT code, r²SCAN+U single point with Bader charges (27 atoms, 180 k-points, spin-polarised): 61 s on 16 vCPUs (AMD EPYC)."]}}